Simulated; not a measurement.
{"formula": "CuIn5Se4S4", "space_group": "P-42m", "property": "refractive index and optical absorption", "method": {"name": "r²SCAN+rVV10 by independent particles, moved to HSE06's gap, without excitons, local fields, phonons or spin–orbit coupling", "program": "dft", "known_error": "In our tests on 54 crystals with direct gaps over 1.2 eV, it missed the refractive index measured below the gap by 3% on average, while Abbe numbers were about a quarter too high, and absorption near the edge was often only half the measured."}, "notes": ["The onsets share the error of HSE06's gap. In our tests on 80 compounds of Cu or Ag, HSE06 missed the measured gap by 0.35 eV on average, and was usually too narrow.", "The remaining notes are on the crystal's structure and ground state.", "r²SCAN+rVV10 puts Cu's and Ag's filled d levels too high, so such a compound's gap is typically 0.6 to 1.1 eV too narrow, and can close."], "caution": "Some of these results are doubtful; see the notes after them.", "values": {"refractive_index_at_long_wavelengths": 2.61, "electronic_permittivity": 6.82, "refractive_index_at_589_nm": 2.78, "refractive_index_at_589_nm_by_polarisation": {"across c": 2.75, "along c": 2.85}, "birefringence_at_long_wavelengths": 0.081, "birefringence_at_589_nm": 0.101, "abbe_number": null, "onset_of_direct_absorption_at_1_per_μm_eV": 1.4, "onset_above_band_gap_eV": 0.04, "onset_of_direct_absorption_at_10_per_μm_eV": 2.78, "direct_absorption_at_589_nm_per_μm": 4.4, "efficiency_of_an_ideal_solar_cell_0.5_μm_thick_by_direct_absorption_percent": 31.8}, "structure": {"cell": {"a": 5.673, "c": 11.212}, "sites": [["Cu", "1a", 0, 0, 0], ["In", "1b", 0.5, 0.5, 0.5], ["In", "4m", 0, 0.5, 0.2256], ["Se", "4n", 0.2243, 0.2243, 0.3782], ["S", "4n", 0.2512, 0.2512, 0.8993]], "relaxed_in": "r²SCAN+rVV10", "starting_structure": "a calculated one, made by putting other elements into a structure from the Materials Project or the Crystallography Open Database and relaxing it with the learned potential PET-OMat"}, "ground_state": {"method": "r²SCAN+rVV10", "program": "dft", "energy_above_hull_meV_per_atom": 32, "magnetic_order": "none"}, "notes_on_the_results": {"notes": ["Every transition is moved up by 0.76 eV, which makes the least direct gap 1.36 eV, as in HSE06. That is also its band gap.", "The transition across r²SCAN+rVV10's least direct gap, at Γ, is allowed: its Kane energy 2|p|²/m is 2.55 eV, as a mean over polarisations (2.4 across c and 2.9 along c). That is summed over the 3 transitions within about 0.03 eV of the lowest.", "The polarisations' onsets lie close together: their spread, from where one reaches 1 per μm to where all do, is 0.03 eV.", "Up to 8 eV, the mean ε₂, smoothed, has peaks of 8.7 at 5.6 eV and 10 at 6.4 eV.", "Light of 589 nm lies above the direct gap, so the index there is the real part of a complex one, which we haven't tested and which can change fast with the wavelength. The mean index rises by 0.1028 from 656 to 486 nm, for an Abbe number of 17.3, which doesn't count, since the crystal absorbs at or near those wavelengths.", "Sunlight (AM1.5G) offers 34.3 mA/cm² above the band gap of 1.36 eV, of which a film 500 nm thick on a mirror, with no reflection at its front, absorbs 32.5. With only the radiative loss of a perfect absorber with that gap, a film's efficiency would be 31.8%. That is as uncertain as the absorption near the edge.", "The shift exceeds the gap that it corrects, so the strength of the absorption near the edge is uncertain."]}, "run_times": {"this_property": ["HSE06 single point with band energies (14 atoms, 75 k-points, bands at 6 k-points): 66 s on 16 vCPUs (AMD EPYC).", "r²SCAN+rVV10 single point with independent-particle optics, 2 runs (14 atoms, 100 k-points): 61 s (1 k-point for the optics, 22 empty bands) and 14 min (66 empty bands) on 4 vCPUs (AMD EPYC).", "Together these used 79 vCPU-minutes."]}}